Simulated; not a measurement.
{"property": "hyperfine couplings of a paramagnetic defect, as ESR and ENDOR would see them", "host": "4H-SiC", "formula": "SiC", "defect": "vanadium (V, which isn't a vacancy) on a site of Si next to an interstitial H", "symbol": "V_Si–H_i", "charge": -2, "spin_S": "1", "lies_on": "the quasi-cubic site of Si", "method": "Every coupling is calculated by DFT, and not measured, in the plane-wave PAW program VASP 6.6.1 (a patched build), with the tensors as in Szász, Hornos, Marsman and Gali (Phys. Rev. B 88, 075202). Each is under its method's name: the screened hybrid HSE06; DD-PBE0, an unscreened hybrid with a share of 1/ε∞ = 0.151 of exact exchange (with ε∞ from r²SCAN in our DFT code); the meta-GGA r²SCAN; or the GGA PBEsol. With less exact exchange a trapped carrier tends to spread further. The cell has 160 sites, on r²SCAN's lattice from our DFT code, with the Γ point alone, a cutoff of 400 eV and the PAW files C, H, Si_GW and V_pv. The starting structure and the spin came from an earlier search over sites, shapes and spins, in r²SCAN and HSE06 in our DFT code. HSE06 relaxed it at that spin, aiming at forces under 0.05 eV/Å. Each method was then made self-consistent at that one structure and spin, from HSE06's orbitals. To show the one k-point's error, which is probably smaller in the hybrids, PBEsol was also run on a 2×2×2 Monkhorst–Pack mesh. The contact term includes VASP's perturbative term for the core's polarisation at C and V, which VASP finds with a GGA's potential in every method. It leaves out the frozen core's polarisation at Si. No zero-field splitting is given, since this method can't give one for spins on heavier atoms or on separate anions. The calculation is scalar-relativistic, with no spin–orbit coupling, and so has no g shift and no orbital term. It has no vibrations either. Nuclear spins, moments and abundances are from EasySpin's table, after Stone (IAEA INDC(NDS)-0658 and 0650). For V the quadrupole moment is from Stone's later table (INDC(NDS)-0833).", "lab_check": "For transition-metal guests' own nuclei, the method missed its check against 28 measured couplings: HSE06's median error in a coupling's size was 39%, with 8 within 30%. DD-PBE0's was 39%, r²SCAN's 51% and PBEsol's 48%. Even the 16 d³ and d⁵ ions of V to Fe, which have little orbital moment, were all too small in size in HSE06, by 30 to 57%. The 5 d⁷ and d⁸ ions of Co, Ni and Cu, whose orbital term is left out, were all too large, by 15 to 216%. For nuclei other than transition-metal guests' own, the method passed its check against 73 measured couplings of 45 centres: HSE06's median error in a coupling's size was 7%, with 65 within 30%. DD-PBE0's was 7%, r²SCAN's 10% and PBEsol's 19%. HSE06's median error in 16 measured quadrupole couplings' sizes was 8%, and 58 of 71 centres had the point group of their source's model. Signs weren't checked, and many of the measured values were read from abstracts or from others' tables. Another 8 measured centres have no finished calculation.", "known_error": "In tests in HSE06 on a few centres, the largest coupling of the atom with the most spin changed by up to 7% in a cell twice as large (5 centres, in SiC, AlN, Si₃N₄ and HfO₂), by up to 3% with a higher cutoff and finer grids (9 centres), and by under 1% when relaxed further (10). In the first two of those tests, weaker couplings changed by up to 11% and 6%. All of those were at the Γ point. For five more centres in smaller cells of InGaZnO₄, In₂O₃ and ZnO, three of them at a mean-value point, the higher cutoff and finer grids changed none by over 4%. In narrower gaps the spin reaches further, and the errors are larger: for Se⁺ in Si, in PBEsol, 512 sites on a mesh changed the nearest Si's coupling by about 20%, and a weaker one by over a factor of two. Each PAW file was tested on a few small radicals or free ions, against all-electron X2C in PySCF in the same functional, with the coupling's operator by our own code. Each isotope below has VASP's error in a for the worst test with s-like spin, and for the worst with pure p or d spin, whose a comes from polarisation alone, where there was such a test. Those errors are percentages of the all-electron HSE06 value, and a positive one lies on the side away from zero. With p or d spin, much of r²SCAN's and PBEsol's difference from HSE06 in a is this error in the core's treatment, so b and the atoms' spins compare the functionals more fairly. The field gradients weren't tested in that way. Quadrupole couplings of B, Zn, Ga, Ge and In may be somewhat off. Searching 61 defects again, with three times the random moves, found a lower state at 7 of their 183 stable charges (4%).", "definitions": "Couplings are for H = S·A·I, with the state's whole spin S, and include the sign of the isotope's magnetic moment. The isotropic part a is the contact term. The axial part b is half of the dipolar principal value of largest size, so an axial tensor has a + 2b along its axis and a − b across it. At g = 2, 28.0 MHz splits a line by 1 mT. Vzz is the electric field gradient's principal value of largest size, and η is |Vxx − Vyy|/|Vzz|. In the methods other than HSE06, b and Vzz are from the principal values whose axes lie nearest to HSE06's. An atom's spin is the net spin, in electrons, of all the space that is nearer to it than to any other atom, so a vacancy's is shared among its neighbours. The parts by angular momentum are those within its PAW sphere, which misses much of a diffuse orbital and can take in some of a neighbour's. Places are in Å from the defect's middle. They and the axes are in the Cartesian frame of the primitive cell below. A small v is a vacancy.", "notes": ["Spin lies in the d shell of V. Except in high-spin d⁵ and octahedral d³, the missing orbital term can change its couplings by up to a factor of three, or even their sign."], "structure_in_HSE06": {"in_words": "One V lies on a 4-fold site of Si, with 1 H at 1.70 Å and 4 C at 2.05 to 2.10 Å. One H lies between the sites, with 1 V at 1.70 Å and 3 Si at 1.86 to 1.87 Å. Those two atoms are 1.70 Å apart.", "atoms_as_element_x_y_z_spin": ["V -0.69 0.40 -0.30 1.82", "H 0.69 -0.40 0.30 0.06", "Si 0.74 -0.43 2.16 0.01", "Si 2.25 0.43 -0.29 0.01", "Si 0.75 -2.17 -0.29 0.01", "C -0.81 -1.52 -1.01 0.00", "C 0.92 1.46 -1.01 0.00", "C -0.81 0.47 1.76 0.00", "C -2.42 1.39 -0.96 0.01", "C 0.76 -2.25 1.61 0.00", "C 2.33 0.46 1.62 0.00", "C 2.33 -1.35 -0.95 0.00"]}, "spin_on_all_atoms_by_element": {"HSE06": {"C": 0.02, "H": 0.06, "Si": 0.1, "V": 1.82}, "DD-PBE0": {"C": 0.04, "H": 0.06, "Si": 0.12, "V": 1.77}, "r²SCAN": {"C": 0.04, "H": 0.06, "Si": 0.14, "V": 1.76}, "PBEsol": {"C": 0.1, "H": 0.06, "Si": 0.22, "V": 1.62}, "PBEsol on the mesh": {"C": 0.1, "H": 0.07, "Si": 0.19, "V": 1.65}}, "isotopes": {"⁵¹V": {"I": "7/2", "γ/2π_MHz/T": 11.213, "Q_barn": -0.052, "natural_abundance_percent": 99.75, "tests_on_radicals": {"with pure d spin": {"all_electron_a_in_HSE06_MHz": -278, "VASP's_error_percent": {"HSE06": 1, "PBEsol": 5}}}}, "¹H": {"I": "1/2", "γ/2π_MHz/T": 42.577, "natural_abundance_percent": 99.9885, "tests_on_radicals": {"with s-like spin": {"all_electron_a_in_HSE06_MHz": 1440, "VASP's_error_percent": {"HSE06": 0, "r²SCAN": 1, "PBEsol": 0}}}}, "²⁹Si": {"I": "1/2", "γ/2π_MHz/T": -8.465, "natural_abundance_percent": 4.6832, "tests_on_radicals": {"with s-like spin": {"all_electron_a_in_HSE06_MHz": -416, "VASP's_error_percent": {"HSE06": 1, "r²SCAN": -5, "PBEsol": 2}}, "with pure p spin": {"all_electron_a_in_HSE06_MHz": -145, "VASP's_error_percent": {"HSE06": 3, "r²SCAN": -15, "PBEsol": 8}}, "VASP's_error_in_b_in_HSE06_percent": -1}}, "¹³C": {"I": "1/2", "γ/2π_MHz/T": 10.708, "natural_abundance_percent": 1.07, "tests_on_radicals": {"with s-like spin": {"all_electron_a_in_HSE06_MHz": 288, "VASP's_error_percent": {"HSE06": 1, "r²SCAN": 9, "PBEsol": 5}}, "with pure p spin": {"all_electron_a_in_HSE06_MHz": 83.2, "VASP's_error_percent": {"HSE06": 5, "r²SCAN": 40, "PBEsol": 19}}, "VASP's_error_in_b_in_HSE06_percent": 3}}}, "about_the_shells": "No symmetry was imposed on the runs. The approximate point group has those of the crystal's operations that keep the nearby atoms within 0.07 Å (0.2 Å in a flexible network, if its bonds match), and the main spins and their couplings within 15%, in HSE06 or on a mesh if one was run. Spins and tensors are averaged over it, since the supercell and its k-point often have less symmetry than the defect. Where they split like nuclei by more than that, the group found is too low. A shell is the nuclei of one element that lie about as far from the defect's middle and whose principal values match within about 5% of the largest, by symmetry or by chance. Its values are their mean, and its place, neighbours and axis are those of one of them. Only the defect's own atoms, those with the most spin and the most strongly coupled are given, and none that lies nearly as close to the defect's image in the next cell. The values are for one frozen structure, whose spin can be gathered on fewer atoms than ESR finds. A real centre that hops or tunnels between like distortions shows their average, and one on another of the host's sites may differ.", "approximate_point_group": "Cs", "shells": [{"nucleus": "⁵¹V", "count": 1, "role": "the defect's own and the one with the most spin in HSE06", "place_Å": "-0.69 0.40 -0.30", "neighbours": "1 H at 1.70 Å and 4 C at 2.05 to 2.10 Å", "spin_on_each_atom": {"HSE06": 1.822, "DD-PBE0": 1.775, "r²SCAN": 1.758, "PBEsol": 1.622, "PBEsol on the mesh": 1.645}, "spin_in_its_sphere_in_HSE06": {"s": 0.015, "p": 0.013, "d": 1.795}, "isotropic_a_MHz": {"HSE06": -75.0, "DD-PBE0": -71.2, "PBEsol": -63.3, "PBEsol on the mesh": -65.3}, "core's_part_of_a_in_HSE06_MHz": -230, "axial_b_MHz": {"HSE06": 9.51, "DD-PBE0": 9.79, "r²SCAN": 9.08, "PBEsol": 11.9, "PBEsol on the mesh": 10.6}, "principal_values_in_HSE06_MHz": [-86.6, -82.5, -56.0], "axis_of_b_in_HSE06": "0.80 -0.46 0.39", "quadrupole_coupling_eQVzz/h_MHz": {"HSE06": 9.09, "DD-PBE0": 9.23, "r²SCAN": 9.12, "PBEsol": 9.82, "PBEsol on the mesh": 9.29}, "η_in_HSE06": 0.2}, {"nucleus": "¹H", "count": 1, "role": "the defect's own", "place_Å": "0.69 -0.40 0.30", "from_the_nearest_atom_with_the_most_spin_Å": 1.7, "neighbours": "1 V at 1.70 Å and 3 Si at 1.86 to 1.87 Å", "spin_on_each_atom": {"HSE06": 0.056, "DD-PBE0": 0.06, "r²SCAN": 0.059, "PBEsol": 0.063, "PBEsol on the mesh": 0.065}, "spin_in_its_sphere_in_HSE06": {"s": -0.01, "p": 0.002}, "isotropic_a_MHz": {"HSE06": -19.5, "DD-PBE0": -18.4, "r²SCAN": -15.5, "PBEsol": -15.9, "PBEsol on the mesh": -16.3}, "axial_b_MHz": {"HSE06": 14.0, "DD-PBE0": 13.6, "r²SCAN": 13.4, "PBEsol": 12.3, "PBEsol on the mesh": 12.5}, "principal_values_in_HSE06_MHz": [-33.5, -33.5, 8.6], "axis_of_b_in_HSE06": "0.81 -0.47 0.35"}, {"nucleus": "²⁹Si", "count": 2, "place_Å": "0.75 -2.17 -0.29", "from_the_nearest_atom_with_the_most_spin_Å": 2.94, "neighbours": "4 C at 1.83 to 1.93 Å and 1 H at 1.87 Å", "spin_on_each_atom": {"HSE06": 0.01, "DD-PBE0": 0.011, "r²SCAN": 0.012, "PBEsol": 0.015, "PBEsol on the mesh": 0.014}, "spin_in_its_sphere_in_HSE06": {"s": 0.004, "p": 0.003, "d": 0.001}, "isotropic_a_MHz": {"HSE06": -17.5, "DD-PBE0": -19.5, "r²SCAN": -21.1, "PBEsol on the mesh": -22.1}, "axial_b_MHz": {"HSE06": -0.76, "DD-PBE0": -0.78, "r²SCAN": -0.82, "PBEsol": -0.85, "PBEsol on the mesh": -0.84}, "principal_values_in_HSE06_MHz": [-19.0, -16.9, -16.6], "axis_of_b_in_HSE06": "0.87 -0.28 0.41"}, {"nucleus": "²⁹Si", "count": 2, "place_Å": "-2.32 -2.24 -0.32", "from_the_nearest_atom_with_the_most_spin_Å": 3.11, "neighbours": "4 C at 1.82 to 1.90 Å", "spin_on_each_atom": {"HSE06": 0.009, "DD-PBE0": 0.01, "r²SCAN": 0.011, "PBEsol": 0.014, "PBEsol on the mesh": 0.013}, "spin_in_its_sphere_in_HSE06": {"s": 0.004, "p": 0.005}, "isotropic_a_MHz": {"HSE06": -15.9, "DD-PBE0": -17.9, "r²SCAN": -20.4, "PBEsol": -23.9, "PBEsol on the mesh": -22.0}, "axial_b_MHz": {"HSE06": -0.95, "DD-PBE0": -0.95, "r²SCAN": -0.96, "PBEsol": -0.95, "PBEsol on the mesh": -0.94}, "principal_values_in_HSE06_MHz": [-17.8, -15.1, -14.9], "axis_of_b_in_HSE06": "0.75 0.59 -0.29"}, {"nucleus": "²⁹Si", "count": 2, "place_Å": "-0.78 -1.36 -2.83", "from_the_nearest_atom_with_the_most_spin_Å": 3.08, "neighbours": "4 C at 1.82 to 1.91 Å", "spin_on_each_atom": {"HSE06": 0.005, "DD-PBE0": 0.006, "r²SCAN": 0.006, "PBEsol": 0.008, "PBEsol on the mesh": 0.009}, "spin_in_its_sphere_in_HSE06": {"s": 0.003, "p": 0.003}, "isotropic_a_MHz": {"HSE06": -14.4, "DD-PBE0": -15.9, "r²SCAN": -17.5, "PBEsol": -18.9, "PBEsol on the mesh": -18.9}, "axial_b_MHz": {"HSE06": -0.84, "DD-PBE0": -0.8, "r²SCAN": -0.77, "PBEsol": -0.58, "PBEsol on the mesh": -0.7}, "principal_values_in_HSE06_MHz": [-16.1, -13.7, -13.5], "axis_of_b_in_HSE06": "-0.01 0.24 0.97"}, {"nucleus": "²⁹Si", "count": 3, "place_Å": "-3.85 0.46 -0.31", "from_the_nearest_atom_with_the_most_spin_Å": 3.16, "neighbours": "4 C at 1.83 to 1.90 Å", "spin_on_each_atom": {"HSE06": 0.007, "DD-PBE0": 0.009, "r²SCAN": 0.01, "PBEsol": 0.013, "PBEsol on the mesh": 0.011}, "spin_in_its_sphere_in_HSE06": {"s": 0.003, "p": 0.003}, "isotropic_a_MHz": {"HSE06": -14.5, "DD-PBE0": -16.7, "r²SCAN": -18.4, "PBEsol": -23.9, "PBEsol on the mesh": -19.6}, "axial_b_MHz": {"HSE06": -0.66, "DD-PBE0": -0.64, "r²SCAN": -0.62, "PBEsol": -0.56, "PBEsol on the mesh": -0.65}, "principal_values_in_HSE06_MHz": [-15.8, -13.9, -13.7], "axis_of_b_in_HSE06": "0.89 0.39 -0.25"}, {"nucleus": "²⁹Si", "count": 1, "place_Å": "0.74 -0.43 2.16", "from_the_nearest_atom_with_the_most_spin_Å": 2.97, "neighbours": "4 C at 1.84 to 1.96 Å and 1 H at 1.86 Å", "spin_on_each_atom": {"HSE06": 0.008, "DD-PBE0": 0.009, "r²SCAN": 0.01, "PBEsol": 0.011, "PBEsol on the mesh": 0.011}, "spin_in_its_sphere_in_HSE06": {"s": 0.003, "p": 0.003}, "isotropic_a_MHz": {"HSE06": -13.9, "DD-PBE0": -15.0, "r²SCAN": -15.9, "PBEsol": -18.4, "PBEsol on the mesh": -18.1}, "axial_b_MHz": {"HSE06": -0.67, "DD-PBE0": -0.67, "r²SCAN": -0.68, "PBEsol": -0.69, "PBEsol on the mesh": -0.68}, "principal_values_in_HSE06_MHz": [-15.3, -13.4, -13.1], "axis_of_b_in_HSE06": "0.84 -0.49 0.24"}, {"nucleus": "¹³C", "count": 1, "place_Å": "-0.81 0.47 1.76", "from_the_nearest_atom_with_the_most_spin_Å": 2.07, "neighbours": "3 Si at 1.82 to 1.84 Å and 1 V at 2.07 Å", "spin_on_each_atom": {"HSE06": -0.001, "DD-PBE0": 0.001, "r²SCAN": 0.0, "PBEsol": 0.002, "PBEsol on the mesh": 0.005}, "spin_in_its_sphere_in_HSE06": {"s": -0.004, "p": -0.016}, "isotropic_a_MHz": {"HSE06": -12.3, "DD-PBE0": -11.7, "r²SCAN": -10.3, "PBEsol": -10.6, "PBEsol on the mesh": -10.9}, "core's_part_of_a_in_HSE06_MHz": 1.45, "axial_b_MHz": {"HSE06": 0.39, "DD-PBE0": 0.36, "r²SCAN": 0.27, "PBEsol": 0.28, "PBEsol on the mesh": 0.24}, "principal_values_in_HSE06_MHz": [-13.1, -12.3, -11.6]}], "agreement_between_methods": {"about": "Each is against HSE06. The overlap is 1 − Σ|s − s′|/Σ(|s| + |s′|) over all atoms, and is 1 where their spins are the same. The counts and the mean are over the shells above that have a principal value of 5 MHz or more in HSE06, and the mean is of the changes' sizes, in the principal value whose axis lies nearest to that of HSE06's largest.", "DD-PBE0": {"overlap_of_the_atoms'_spins": 0.98, "shells_with_the_same_sign_of_a": "8 of 8", "same_strongest_shell": true, "mean_change_in_the_largest_principal_value_percent": 8}, "r²SCAN": {"overlap_of_the_atoms'_spins": 0.97, "shells_with_the_same_sign_of_a": "8 of 8", "same_strongest_shell": true, "mean_change_in_the_largest_principal_value_percent": 23}, "PBEsol": {"overlap_of_the_atoms'_spins": 0.9, "shells_with_the_same_sign_of_a": "8 of 8", "same_strongest_shell": true, "mean_change_in_the_largest_principal_value_percent": 31}}, "host_crystal": {"space_group": "P6_3mc", "primitive_cell_Å": ["3.0779 0.0000 0.0000", "-1.5390 2.6655 0.0000", "0.0000 0.0000 10.0772"], "supercell_matrix": [[0, 4, 0], [2, -1, -1], [-5, -2, 0]], "nearest_image_Å": 12.3}, "run_times": ["a rough start in PBEsol or PBEsol+U, an HSE06 relaxation, and the couplings in HSE06 and then in the three other methods, and in PBEsol on a mesh, in VASP (161 atoms): 3,956 s on 16 vCPUs (AMD EPYC)."]}